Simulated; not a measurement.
{"formula": "SmBiNi2O6", "space_group": "R3", "property": "band gap", "method": {"name": "HSE06, without phonons or spin–orbit coupling, but for the values that name the coupling", "program": "our DFT code", "known_error": "In our tests on 44 magnetic insulators of 3d metals, HSE06 missed the measured gap, mostly an edge of absorption, by 0.7 eV on average, and was usually too wide."}, "notes": ["The least direct gap is taken within one spin.", "Real 4f levels can lie within the gap, and absorb light below it.", "That is with the moments along c, and is only an estimate, since a magnet's band edges may be other states in the two methods.", "Coordinates of k are in the reciprocal axes of the conventional cell.", "The remaining notes are on the crystal's structure and ground state.", "Sm is calculated as trivalent, with its 4f electrons held in the core, so their moment and levels are left out. Its PAW file is pslibrary's, regenerated with an added f projector that was set by agreement with VASP.", "Sm's empty 4f level may really lie below the conduction band, and narrow the gap.", "The ground state's values with spin–orbit coupling are our DFT code's without it, plus the changes that VASP finds in r²SCAN+U, since our DFT code can't add it with our PAW files that hold 4f electrons in the core.", "r²SCAN+U can choose the wrong magnetic order, or give one to a crystal that really has none."], "structure": {"cell": {"a": 5.418, "c": 14.286}, "sites": [["Sm", "3a", 0, 0, 0], ["Bi", "3a", 0, 0, 0.4833], ["Ni", "3a", 0, 0, 0.2778], ["Ni", "3a", 0, 0, 0.7819], ["O", "9b", 0.0145, 0.3678, 0.5401], ["O", "9b", 0.0231, 0.6123, 0.0452]], "relaxed_in": "r²SCAN+U (U = 2.4 eV on Ni)", "starting_structure": "a calculated one from the Alexandria database"}, "values": {"band_gap_eV": 2.01, "gap_type": "indirect", "valence_top_at": "zone-boundary point k = (0.5, 0, 0.5)", "conduction_bottom_at": "Γ", "least_direct_gap_eV": 2.19, "least_direct_gap_at": "Γ", "band_gap_with_spin_orbit_eV": 2.01, "sizes_of_the_largest_moments_within_atomic_spheres_μB": {"Ni": 1.69}}, "ground_state": {"method": "r²SCAN+U", "program": "our DFT code", "energy_above_hull_meV_per_atom": 41, "band_gap_eV": 1.12, "band_gap_with_spin_orbit_eV": 1.12, "magnetic_order_without_4f_moments": "ferrimagnetic"}, "notes_on_the_results": {"notes": ["Both edges belong to the spin of the negative moments.", "Spin–orbit coupling doesn't change the gap in VASP's r²SCAN+U on this structure, and so is taken not to change HSE06's.", "The remaining notes are on the crystal's structure and ground state.", "Its opposed Ni moments are equal, as in an antiferromagnet, and it counts as ferrimagnetic only because no symmetry relates their sites."]}, "run_times": {"this_property": ["Our DFT code, HSE06 single point (10 atoms, 4×4×4 k-mesh, spin-polarised): 59 s on 16 vCPUs (Intel Xeon)."]}}